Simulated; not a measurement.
{"formula": "Ba4Ge3S9Cl2", "space_group": "P6_3", "property": "band gap", "method": {"name": "HSE06, without phonons or spin–orbit coupling, but for the values that name the coupling", "program": "dft", "known_error": "In our tests on 150 semiconductors to which it gave 1 to 4 eV, HSE06 missed the measured gap by 0.3 eV on average, and was up to about 1 eV too narrow in ionic ones."}, "values": {"band_gap_eV": 3.78, "gap_type": "indirect", "valence_top_at": "M", "conduction_bottom_at": "Γ", "least_direct_gap_eV": 3.82, "least_direct_gap_at": "Γ", "band_gap_with_spin_orbit_eV": 3.77}, "measured": ["Measured: band gap 2.91 eV (hexagonal)."], "structure": {"cell": {"a": 9.787, "c": 12.058}, "sites": [["Ba", "2b", "1/3", "2/3", 0], ["Ba", "6c", 0.076, 0.3294, 0.6836], ["Ge", "6c", 0.1154, 0.4459, 0.3524], ["S", "6c", 0.0707, 0.7535, 0.9393], ["S", "6c", 0.0863, 0.4241, 0.1738], ["S", "6c", 0.1147, 0.6635, 0.4164], ["Cl", "2a", 0, 0, 0.2196], ["Cl", "2b", "1/3", "2/3", 0.7411]], "relaxed_in": "r²SCAN+rVV10", "starting_structure": "a measured one from the Crystallography Open Database"}, "ground_state": {"method": "r²SCAN+rVV10", "program": "dft", "energy_above_hull_meV_per_atom": 0, "band_gap_eV": 3.05, "magnetic_order": "none"}, "notes_on_the_results": {"notes": ["The gap with spin–orbit coupling is HSE06's, less the 0.01 eV that the coupling takes from the gap in r²SCAN on this structure."]}, "run_times": {"this_property": ["HSE06 single point with band energies (36 atoms, 2×2×2 k-mesh, bands at 2 k-points): 54 s on 32 vCPUs (AMD EPYC).", "r²SCAN single point (36 atoms, 18 k-points): 22 s on 4 vCPUs (AMD EPYC).", "r²SCAN single point (36 atoms, 48 k-points): 14 s on 16 vCPUs (AMD EPYC).", "r²SCAN single point with band energies, 2 runs (36 atoms, 18 k-points): 35 s (bands at 26 k-points) and 44 s (bands at 36 k-points) on 16 vCPUs (AMD EPYC).", "r²SCAN+SOC single point with band energies (36 atoms, 18 k-points, with a search for the band edges over many further k-points): 2.9 min on 16 vCPUs (AMD EPYC).", "Together these used 1.7 vCPU-hours.", "Of these, the runs added for a study of the band edges with spin–orbit coupling (methods run: r²SCAN, r²SCAN+SOC) used 73 vCPU-minutes.", "A calculation may also rest on runs that weren't added for it."]}}